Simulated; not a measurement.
{"film": "amorphous In–Zn oxide (In:Zn = 5:1)", "defect": "one H in an oxygen vacancy", "method": "Plane-wave PAW DFT in VASP 6.6.1, with the potentials In_d, Ga_d_GW, Zn, O and H, at 450 eV, in a periodic amorphous cell of about 72 metal atoms, made self-consistent at the one k-point (¼, ¼, ¼). Each run begins with a rough one in PBEsol, which in a charged cell gives a BRMIX warning, as it starts from neutral atoms. Every run is a single point at a structure that r²SCAN relaxed in our DFT code, in a cell that a learned potential had quenched. A defect's structure is a minimum from a search about one site. It needn't be the lowest there, nor its charge the stable one. The cell has one defect for about 100 O, and a uniform background cancels any charge. Its O are matched to the perfect film's by the least movement, which also names any vacant site, and a distance from the defect is from the nearest of that site and its H. r²SCAN and LAK are meta-GGAs, and HSE06 is a screened hybrid. A shift is a core electron's binding energy, as XPS sees it, less its element's mean in the perfect cell. An initial-state shift has no hole, and is that of the depth of r²SCAN's 1s level, for the metals too. A shift with the hole comes from the cost in total energy of taking an electron from one atom's O 1s, In 3d, Ga 2p or Zn 2p shell and out of the cell, while the valence electrons relax, without spin, and the atoms and the other core electrons are held. That cost less the 1s level's depth is set against its mean over eight O, or two atoms of that metal, drawn at random from the perfect cell, and the difference is added to the initial-state shift. A defect's cell is aligned with the perfect one on the levels of the half of the atoms that lie furthest from the defect. The atoms described are any hydroxyl's O, the nearest metal to any H on metal and, where electrons are trapped, the nearby metal or pair of metals whose spheres gain most s electrons in r²SCAN. Beside an H, those must also match the metals that hold the electrons in our DFT code. If that leaves no O or no metal, the most changed one is added, which is that within 4 Å whose 1s level the defect moves most, up or down. In, Ga and Zn count as bonded to O within 2.65, 2.35 and 2.5 Å, and to H within 2.45, 2.2 and 2.25, and H to O within 1.3.", "film's_making": "The film is modelled by 7 cubic, periodic and stoichiometric cells of 174 atoms, with no surface and no hydrogen of their own. A learned potential cooled each from a melt, at 30 K/ps from 1,900 to 700 K, at no pressure. Most compositions were cooled more slowly, but those like this one then tend to crystallise. 1 more of this film's cells was dropped for beginning to crystallise. r²SCAN relaxed the cells to zero pressure, though a cube keeps a shear stress of about 1 GPa, and aged them: it put a vacancy (neutral, and +2) or a proton at each O, or a hydride beside each metal atom, relaxed, undid that and relaxed again, and kept any form that was over 0.04 eV lower with no O–O or metal–metal bond. A wider search can still find lower ones. A sputtered or ALD film isn't made so, and its structure may differ.", "known_errors": "An initial-state shift can have the wrong sign beside a defect: in our first 450 or so defects, r²SCAN's hole added 0.4 to 1.0 eV at a hydroxyl, and took 0.3 to 1.0 eV from a metal with trapped electrons, 0.2 ± 0.1 from a hydride's metal and 0.1 ± 0.2 from an O beside a vacancy. Beside a charged defect that was alone, with no free carriers, the shifts would be roughly 0.2 eV higher for each positive charge and lower for each negative one, which can be 100% of them, and that isn't added. The few drawn atoms leave the zero of the shifts with a hole unsure by about 0.04 eV, or 8% of a shift of 0.5 eV. In five defects' cells, a cutoff of 600 eV or four k-points moved r²SCAN's shifts by at most 0.01 eV, or 2% of their mean size. Between gases, such shifts were within about 5% of those of PySCF with all electrons, though each metal had only two or three gases. No larger cell was tried, and no second code has repeated a film.", "lab_check": "Against hydroxyls' measured O 1s shifts in eight crystalline hydroxides and oxyhydroxides, r²SCAN's were 14% (0.16 eV) off on average, mostly too small, which passes our bar of 25%. LAK's and HSE06's were 12% off. In amorphous InGaZnO₄, ZnGa₂O₄ and ZnAl₂O₄, seven separations of O 1s from a metal's line, less the same in that metal's own oxide, were 92% (0.23 eV) off in r²SCAN, which misses that bar, though the sources themselves scatter by 0.1 to 0.3 eV. The shifts of metal–metal bonds in GaSe and InSe had the right sign and were 33% too small, but are too few for a test. No shift at a vacancy or a hydride was checked.", "series": "XPS shifts: single H atoms in oxygen vacancies in amorphous In–Zn oxide (In:Zn = 5:1)", "cell": {"name": "cell 6, site 158", "atoms_with_no_defect": "In60 Zn12 O102", "side_Å": 13.24, "film's_density_g/cm³": 6.63}, "charge": "+1", "hydrogen_is": "H on metal", "metals_about_the_vacant_site_in_the_perfect_film": "InZn2", "atoms_within_4_Å_of_the_defect_or_described_below,_by_their_numbers_in_this_cell,_xyz_in_Å": "the vacant site: 0.06 0.04 -0.13; H 173: 0.00 0.00 0.00; Zn 61: 0.83 -1.51 0.45; Zn 62: -0.75 0.27 -1.78; In 15: -0.12 1.46 1.33; O 131: 0.79 1.13 -2.60; O 130: 1.76 -1.96 -1.25; O 129: 0.40 2.90 -0.14; O 114: -0.62 -2.60 1.06; O 125: -0.37 0.05 2.93; O 148: -1.74 -1.37 -2.02; O 83: -2.05 1.71 -1.68; O 75: 2.04 1.72 1.73; In 54: 2.33 -0.37 -2.40; O 149: 3.23 0.67 -0.67; O 166: 2.54 -1.55 1.40; O 104: -2.25 1.89 1.60; In 56: -1.85 -3.11 -0.63; In 30: 2.64 2.68 -0.23; O 139: -3.70 -0.04 -0.21; In 49: 3.48 0.24 1.62; In 25: -0.85 3.56 -1.64", "atoms": [{"line": "O 1s of atom 104", "is": "the most changed O within 4 Å", "neighbours_(and_how_many_O_each_metal_has)": "In at 2.18 Å (6 O), In at 2.19 Å (5 O), In at 2.21 Å (5 O), In at 2.36 Å (5 O)", "from_the_defect_Å": 3.35, "in_the_perfect_film": "In at 2.17 Å (6 O), In at 2.19 Å (5 O), In at 2.24 Å (6 O), In at 2.43 Å (6 O)", "moved_from_there_Å": 0.15, "initial-state_shift_in_r²SCAN_eV": 0.44, "of_which_the_change_from_the_perfect_film_eV": 0.33, "shift_with_the_hole_eV": {"r²SCAN": 0.3, "LAK": 0.33, "HSE06": 0.33}}, {"line": "Zn 2p of atom 61", "is": "the nearest metal to an H on metal", "neighbours": "O at 1.92, 1.96 and 1.99 Å; H at 1.77 Å; nearest metal Zn at 2.80 Å", "from_the_defect_Å": 1.77, "in_the_perfect_film": "O at 1.91, 1.91, 1.97 and 2.01 Å; nearest metal Zn at 2.73 Å", "moved_from_there_Å": 0.11, "initial-state_shift_in_r²SCAN_eV": 0.69, "of_which_the_change_from_the_perfect_film_eV": 1.12, "shift_with_the_hole_eV": {"r²SCAN": 0.42, "LAK": 0.4, "HSE06": 0.43}}], "other_atoms_within_4_Å": {"columns": "the atom (and its neighbours), its distance from the defect in Å, its initial-state shift in r²SCAN, and the change in that from the perfect film, in eV", "rows": ["Zn 62 (3 O and 1 H, was 4 O) 1.85 0.56 0.52", "In 15 (5 O and 1 H, was 6 O) 1.97 0.34 0.60", "O 131 (In3Zn, was In4) 2.80 -0.27 -0.09", "O 130 (In2Zn2) 2.86 -0.11 0.16", "O 129 (In4) 2.87 0.13 0.27", "O 114 (In3Zn) 2.88 0.42 0.26", "O 125 (In3, was In4) 2.95 0.19 -0.10", "O 148 (In3Zn) 2.96 0.33 0.03", "O 83 (In3Zn) 3.10 0.10 -0.02", "O 75 (In4) 3.18 0.36 0.04", "In 54 (6 O) 3.24 -0.21 -0.39", "O 149 (In4) 3.28 0.12 0.15", "O 166 (InZn3) 3.29 0.18 0.16", "In 56 (6 O) 3.68 0.15 0.06", "In 30 (6 O, was 7 O) 3.69 0.18 -0.07", "O 139 (In3, was In3Zn) 3.71 0.05 -0.32", "In 49 (5 O) 3.84 0.18 0.15", "In 25 (6 O) 3.94 -0.22 -0.02"]}, "initial-state_shifts_in_r²SCAN_of_the_cell's_101_O": {"mean_change_from_the_perfect_film_of_the_12_within_4_Å_eV": 0.07, "greatest_eV": {"here": 0.64, "at_the_same_sites_in_the_perfect_film": 0.65}, "number_over_+0.8_eV": {"here": 0, "at_the_same_sites_in_the_perfect_film": 0}}, "rough_addition_to_the_shifts_beside_the_defect_if_it_were_alone,_with_no_background_or_free_carriers,_as_a_point_charge_in_the_film's_calculated_static_permittivity_eV": 0.16, "mean_seconds_for_one_hole_on_16_vCPUs,_with_the_last_two_starting_from_r²SCAN's_orbitals": {"the start in PBEsol": 207, "r²SCAN": 369, "LAK": 515, "HSE06": 2425}, "run_times": ["r²SCAN ground state, with core levels and field gradients, in VASP, 2 runs (174 atoms): 717 to 918 s each on 16 vCPUs (AMD EPYC).", "single points with a core hole in r²SCAN, then LAK, then HSE06, in VASP, 2 runs (174 atoms): 3,412 to 3,624 s each on 16 vCPUs (AMD EPYC, Intel Xeon).", "LAK ground state, with core levels and field gradients, in VASP (174 atoms): 828 s on 16 vCPUs (AMD EPYC).", "HSE06 ground state, with core levels and field gradients, in VASP (174 atoms): 2,932 s on 16 vCPUs (AMD EPYC)."]}